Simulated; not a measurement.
{"material": "amorphous Si₈₉P₁₁ oxide", "family": "silicate glasses and oxynitrides", "design": {"base": "Si", "second": "P", "second_percent": 11, "third": null, "third_percent": 0, "fourth": null, "fourth_percent": 0, "nitrogen": 0}, "nominal_atomic_percent": {"O": 67.27, "P": 3.6, "Si": 29.13}, "method": "One cell of this glass, which learned potentials quenched from the melt and DFT then relaxed. One cell's values scatter about the glass's. Springs kept the hot anions from pairing. So fast a quench leaves more disorder than a real glass has, and the composition may really crystallise or unmix. VASP then calculated the cells in r²SCAN+rVV10 at one k-point, without spin. A cell counts as relaxed if no force is over 0.15 eV/Å. A learned potential proposes how the ions follow a strain or a field, and directions in which it slides are pinned. That can leave one cell's modulus a fifth too high. The moduli are Voigt's averages, an upper bound. Neighbours are counted within 1.32 times the cation's usual distance to its three nearest anions, and their means are over the cations. The mean bond length averages each kind of bond's median. The formation energy is from the elements' crystals and molecules, whose runs had their own cutoff and k-meshes, with no correction. The electrons' responses are plain r²SCAN's. The spectrum is of independent electrons on a finer mesh, with the empty bands raised by HSE06's shift. Tauc's line is fitted where α is 30,000 to 200,000 per cm, and no gap is given where it ends well below the cells' lowest transitions. The index is at 633 nm, from ε∞ in a finite field, with that spectrum's dispersion.", "check_against_measurements": {"summary": "Against measurements on dense films and bulk glasses of oxides and oxynitrides, this method's mean error, and its root-mean-square error in a change, were: density 1% low and 5% (45 cases); Young's modulus 18% low and 21% (29 cases); index 1% high and 3% (34 cases); dielectric constant κ 3% low and 37% (76 cases); Tauc gap 13% low and 23% (31 cases, and 1 with no value). Over amorphous materials of all sorts, they were 1% high and 2% for 50 bond lengths, and 1% high and 13% for 53 coordination numbers. No formation energy or thermal conductivity was compared.", "properties": {"density": {"bar": "met", "least_change_taken_as_resolved": "12%"}, "Young's modulus": {"bar": "missed, with an error in a change of 21% (23% among films), against a bar of 11% and 64% for predicting no change", "least_change_taken_as_resolved": "26%"}, "refractive index": {"bar": "missed, with an error in a change of 4.1% among films, against a bar of 3.5% and 19% for predicting no change", "least_change_taken_as_resolved": "7%"}, "dielectric constant κ": {"bar": "missed, with an error in a change of 37% (45% among films), against a bar of 15% and 90% for predicting no change", "least_change_taken_as_resolved": "57%"}, "Tauc gap": {"bar": "missed, with an error in a change of 23%, against a bar of 9% and 39% for predicting no change", "least_change_taken_as_resolved": "26%"}, "mean bond length": {"bar": "missed, with an error in a change of 2.7% among films, against a bar of 2% and 22% for predicting no change", "least_change_taken_as_resolved": "4%"}, "mean coordination number": {"bar": "missed, with an error in a change of 13% (15% among films), against a bar of 10% and 69% for predicting no change", "least_change_taken_as_resolved": "17%"}}}, "atoms_in_the_cell": {"O": 65, "P": 2, "Si": 30}, "density_g_per_cm3": 2.384, "youngs_modulus_gpa": 75.846, "mean_coordination": 4.0, "mean_bond_length_angstrom": 1.62, "formation_energy_ev_per_atom": -2.908, "static_dielectric_constant": 4.09, "refractive_index": 1.496, "tauc_gap_ev": 8.046, "bulk_modulus_gpa": 45.497, "shear_modulus_gpa": 31.03, "electronic_dielectric_constant": 2.215, "hse06_gap_between_levels_at_gamma_ev": 7.009, "failures": [], "structure_from_the_learned_potential": {"cubic_cell_side_angstrom": 11.063, "positions_angstrom": {"O": [[1.852, 9.222, 4.769], [5.679, 8.433, 11.023], [4.113, 9.154, 8.521], [4.355, 1.721, 0.224], [8.359, 7.163, 3.975], [5.386, 0.073, 9.47], [7.384, 9.954, 1.182], [8.859, 5.332, 8.0], [0.786, 7.292, 6.213], [5.936, 10.504, 6.911], [4.807, 1.432, 5.62], [9.36, 2.826, 1.111], [2.919, 7.718, 10.602], [7.608, 5.722, 5.908], [4.876, 10.066, 1.722], [8.688, 9.777, 3.546], [9.958, 5.907, 10.301], [1.731, 2.525, 7.424], [10.851, 4.473, 2.48], [1.233, 6.505, 1.472], [5.075, 3.8, 1.725], [3.087, 6.932, 7.944], [1.664, 5.05, 6.638], [8.945, 10.335, 8.165], [4.877, 5.849, 3.293], [8.784, 1.138, 10.085], [10.411, 1.442, 7.975], [0.558, 10.532, 3.165], [2.726, 0.09, 10.035], [3.898, 8.142, 3.644], [8.653, 3.065, 3.649], [11.054, 10.805, 9.82], [6.891, 2.222, 0.565], [2.021, 8.929, 1.808], [6.331, 3.448, 4.958], [10.922, 1.941, 2.977], [10.242, 5.247, 5.672], [10.582, 9.477, 6.342], [4.167, 3.656, 6.706], [3.126, 10.954, 3.296], [8.221, 8.287, 6.422], [9.459, 8.402, 1.763], [0.387, 8.13, 10.749], [7.419, 1.121, 5.295], [5.316, 1.396, 2.619], [7.59, 6.917, 10.214], [9.941, 7.991, 8.524], [10.781, 3.904, 8.727], [8.594, 3.309, 6.245], [2.81, 4.459, 8.809], [6.138, 7.852, 2.473], [5.627, 10.482, 4.261], [1.069, 2.103, 9.892], [5.172, 6.886, 9.328], [9.707, 0.102, 1.477], [1.147, 0.704, 0.978], [0.871, 6.346, 8.889], [10.768, 8.059, 4.067], [8.398, 3.715, 9.993], [1.296, 5.749, 4.111], [3.973, 2.065, 8.729], [5.974, 7.466, 4.931], [2.608, 4.568, 2.231], [3.904, 3.531, 4.142], [6.664, 8.848, 8.814]], "P": [[6.413, 7.674, 9.851], [5.132, 7.364, 3.601]], "Si": [[0.058, 0.581, 2.148], [2.007, 9.775, 3.229], [4.096, 4.451, 2.837], [5.441, 2.292, 1.263], [4.815, 3.033, 5.368], [2.064, 5.702, 8.071], [1.237, 0.597, 10.445], [3.735, 7.715, 9.178], [0.465, 2.517, 8.442], [3.173, 3.166, 7.889], [4.097, 0.969, 9.892], [1.675, 7.837, 0.649], [9.912, 3.143, 2.59], [9.399, 8.983, 7.369], [6.053, 9.069, 1.376], [9.352, 8.265, 3.393], [7.55, 7.221, 5.37], [9.489, 4.7, 9.337], [0.695, 5.802, 5.597], [0.493, 8.621, 5.369], [8.352, 2.436, 10.975], [6.001, 0.33, 5.554], [5.518, 9.954, 8.374], [8.81, 9.92, 1.904], [10.769, 7.156, 9.642], [1.193, 5.31, 2.555], [7.776, 2.694, 4.99], [9.761, 0.379, 9.021], [4.705, 11.008, 3.021], [8.872, 4.886, 6.47]]}}, "structure_relaxed_by_dft": {"cubic_cell_side_angstrom": 11.064, "positions_angstrom": {"O": [[1.854, 9.224, 4.781], [5.699, 8.402, 11.027], [4.117, 9.155, 8.511], [4.352, 1.722, 0.228], [8.354, 7.164, 3.976], [5.39, 0.069, 9.475], [7.393, 9.943, 1.171], [8.865, 5.34, 8.001], [0.779, 7.293, 6.216], [5.953, 10.503, 6.913], [4.812, 1.428, 5.615], [9.364, 2.824, 1.112], [2.921, 7.719, 10.6], [7.599, 5.722, 5.909], [4.881, 10.066, 1.709], [8.685, 9.776, 3.541], [9.962, 5.914, 10.311], [1.732, 2.529, 7.431], [10.852, 4.476, 2.48], [1.239, 6.506, 1.468], [5.076, 3.807, 1.729], [3.079, 6.931, 7.932], [1.644, 5.044, 6.646], [8.934, 10.34, 8.174], [4.859, 5.866, 3.295], [8.79, 1.14, 10.098], [10.409, 1.446, 7.979], [0.569, 10.526, 3.167], [2.727, 0.085, 10.035], [3.895, 8.161, 3.637], [8.661, 3.069, 3.655], [11.057, 10.804, 9.816], [6.891, 2.225, 0.565], [2.029, 8.929, 1.81], [6.337, 3.444, 4.96], [10.928, 1.942, 2.975], [10.23, 5.258, 5.667], [10.574, 9.483, 6.349], [4.172, 3.657, 6.71], [3.137, 10.952, 3.298], [8.214, 8.287, 6.426], [9.47, 8.399, 1.759], [0.388, 8.142, 10.753], [7.426, 1.117, 5.293], [5.33, 1.394, 2.617], [7.579, 6.879, 10.175], [9.934, 7.998, 8.531], [10.786, 3.914, 8.734], [8.597, 3.307, 6.255], [2.808, 4.463, 8.817], [6.134, 7.857, 2.482], [5.639, 10.477, 4.254], [1.06, 2.105, 9.9], [5.164, 6.888, 9.314], [9.717, 0.101, 1.479], [1.156, 0.697, 0.978], [0.868, 6.355, 8.892], [10.764, 8.065, 4.075], [8.403, 3.718, 9.991], [1.291, 5.755, 4.11], [3.972, 2.063, 8.733], [5.964, 7.466, 4.928], [2.606, 4.567, 2.233], [3.909, 3.536, 4.144], [6.664, 8.84, 8.821]], "P": [[6.41, 7.656, 9.841], [5.123, 7.374, 3.602]], "Si": [[0.069, 0.577, 2.154], [2.021, 9.768, 3.238], [4.096, 4.458, 2.839], [5.441, 2.297, 1.265], [4.819, 3.033, 5.371], [2.056, 5.701, 8.074], [1.238, 0.595, 10.445], [3.725, 7.717, 9.167], [0.463, 2.524, 8.445], [3.176, 3.169, 7.894], [4.098, 0.968, 9.897], [1.677, 7.841, 0.649], [9.915, 3.144, 2.592], [9.388, 8.989, 7.376], [6.058, 9.062, 1.37], [9.352, 8.262, 3.392], [7.541, 7.221, 5.372], [9.49, 4.711, 9.34], [0.687, 5.804, 5.597], [0.491, 8.629, 5.379], [8.352, 2.442, 10.978], [6.008, 0.326, 5.55], [5.525, 9.954, 8.373], [8.818, 9.919, 1.896], [10.768, 7.166, 9.647], [1.192, 5.314, 2.553], [7.783, 2.692, 4.993], [9.759, 0.382, 9.026], [4.714, 11.007, 3.014], [8.867, 4.889, 6.472]]}}, "run_times": ["melt and quench on the learned potential PET-MAD-S 1.6 (with VASP's single points, to correct its pressure), 6 runs (97 to 101 atoms): 4,545 to 5,515 s each on 4 vCPUs (AMD EPYC).", "r²SCAN+rVV10 relaxation in VASP, 6 runs (97 to 101 atoms): 216 to 509 s each on 16 vCPUs (AMD EPYC, Intel Xeon).", "r²SCAN response to a field in VASP, 4 runs (97 to 101 atoms): 629 to 1,829 s each on 16 vCPUs (AMD EPYC, Intel Xeon).", "r²SCAN response to a field in VASP (again, by damped steps, as the Born charges had missed their sum rule), 3 runs (97 to 101 atoms): 1,361 to 2,145 s each on 16 vCPUs (AMD EPYC).", "r²SCAN+rVV10 force constants in VASP, 4 runs (97 to 101 atoms): 433 to 682 s each on 16 vCPUs (AMD EPYC).", "r²SCAN+rVV10 elastic constants in VASP, 6 runs (97 to 101 atoms): 547 to 1,135 s each on 16 vCPUs (AMD EPYC, Intel Xeon).", "HSE06 levels in VASP, 4 runs (97 to 101 atoms): 145 to 204 s each on 16 vCPUs (AMD EPYC).", "r²SCAN optical spectrum in VASP, 4 runs (97 to 101 atoms): 343 to 738 s each on 16 vCPUs (AMD EPYC, Intel Xeon)."]}